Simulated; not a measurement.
{"formula": "Mg2Pd3Cu3", "space_group": "Pmmm", "property": "orbital make-up of the electronic states", "method": {"name": "r²SCAN, with Löwdin's projections of the states", "program": "our DFT code", "known_error": "In our tests on 61 crystals, our DFT code and VASP agreed within 0.05 eV on a centre and 1 point on a share nine times in ten, but another choice of orbitals often changes a share by 10 to 60% of itself, and typically moves a centre by 0.1 eV, or by 0.3 for an early metal's d and 0.7 for a metal's p."}, "notes": ["Our DFT code projects the states on free atoms' orbitals, made orthogonal by Löwdin's method, and our own script averages over energy, so counts and shares are approximate.", "A shell's centre is the mean energy of the middle 80% of its filled states, over all its element's atoms, and its marks are the means around their 10% and 90% points. Its count includes its share of the bonds, so a formally empty shell has one too.", "Energies are from the Fermi level, and states are counted down to −12 eV. A shell may have gaps between its marks, so its centre is a mean and needn't be a level. Weight in a distant band can pull a mark far out, and the centre too.", "Densities of states are of both spins, and are converged to about 5%, except beside narrow peaks and in dips. Those at the Fermi level are averaged over about 0.1 eV, so beside a steep edge they take in its tail."], "caution": "Some of these results are doubtful; see the notes after them.", "values": {"filled_shells": {"Pd 4d": {"electrons_per_atom": 9.6, "centre_eV": -2.98, "lower_mark_eV": -4.6, "upper_mark_eV": -1.3}, "Cu 3d": {"electrons_per_atom": 9.8, "centre_eV": -2.62, "lower_mark_eV": -4.0, "upper_mark_eV": -1.5}}, "states_at_the_fermi_level_per_eV_per_atom": 0.21, "mean_states_per_eV_per_atom_in_ranges_from_the_fermi_level": {"−1.5 to 0 eV": 0.71, "−0.3 to 0 eV": 0.26, "0 to 0.3 eV": 0.19, "0 to 1.5 eV": 0.25}, "shares_at_the_fermi_level_percent": {"Pd 4d": 25, "Cu 3d": 9, "the rest": 67}, "states_at_the_fermi_level_per_eV_per_atom_of_its_element": {"Pd 4d": 0.14, "Cu 3d": 0.048}}, "structure": {"cell": {"a": 3.899, "b": 4.002, "c": 7.146}, "sites": [["Mg", "2q", 0, 0, 0.2477], ["Pd", "1b", 0.5, 0, 0], ["Pd", "1d", 0.5, 0, 0.5], ["Pd", "1e", 0, 0.5, 0], ["Cu", "1g", 0, 0.5, 0.5], ["Cu", "2t", 0.5, 0.5, 0.2553]], "relaxed_in": "r²SCAN", "starting_structure": "a calculated one from the Alexandria database"}, "ground_state": {"method": "r²SCAN", "program": "our DFT code", "energy_above_hull_meV_per_atom": 43, "magnetic_order": "none"}, "notes_on_the_results": {"notes": ["Within 1.5 eV of the Fermi level the density of states, per eV and atom and averaged over about 0.1 eV, is highest (1.53) at −1.15 eV. Within 1.5 eV of the Fermi level it is lowest (0.19) at +0.35 eV.", "The rest of the states lies in shells that aren't named, such as most elements' outer s, or in no orbital, as between the atoms. At the Fermi level it is so large that the named shells are a poor description. Most metals' empty p shells aren't projected on, so their neighbours' counts and shares take in part of that weight."]}, "run_times": {"this_property": ["Our DFT code, r²SCAN single point with density of states (8 atoms, 405 k-points, 2,448-point k-mesh for the density of states): 21 s on 16 vCPUs (AMD EPYC)."]}}